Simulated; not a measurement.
{"formula": "Te2SeO7", "space_group": "Pmn2_1", "property": "point defect", "of": {"defect": "Nb on Te's site"}, "method": {"name": "DD-RSH-CAM supercell at one k-point, with the atoms held where r²SCAN+rVV10 left them after a search in PBEsol, and corrected for its size", "program": "VASP 6.6.1, with our DFT code for the band gap and the permittivities, and pydefect 0.10.1 for the correction", "known_error": "Seventeen donors' levels were 0.19 eV from measured ones on average, but the six deeper than 0.1 eV were 0.4 off and the worst 1.7."}, "notes": ["Charges from +1 to −1 were calculated, in a supercell of 80 atoms whose images lie 11.3 Å apart. There, at one mean-value k-point, away from Γ, VASP relaxed ten defect structures with PBEsol, and then, with r²SCAN+rVV10, the best at each charge that the defect held. A relaxation stops, often at its first step in the second functional, once it is predicted to gain under 4 meV more in the first or 8 meV in the second, and that gain is counted. One that runs out of steps may have up to 50 meV left. The size correction (after Kumagai and Oba) uses a static permittivity of 12.2 to 15.3 by axis.", "VASP then ran DD-RSH-CAM on two of the defect's structures and on the perfect cell, with the atoms held. Those are the states that were stable in r²SCAN or might become so, with any other spin that lay lowest in PBEsol but that neither of the two could hold, and the hybrid hasn't tested any other charge. The valence-band top is the perfect cell's highest level, moved by r²SCAN's step from its k-point to the true top, and the gap of 5.9 eV is DD-RSH-CAM's by our DFT code. These values leave out spin–orbit coupling, which narrows the ground state's gap by 0.04 eV. DD-RSH-CAM's share of exact exchange falls from 100% at short range to 25% at long range, which is the inverse of the crystal's electronic permittivity, and is half way between at 0.4 Å.", "Where Nb has a partly filled d or f shell, its levels are less sure, since its structures and spins come from semilocal functionals, and a hybrid too can misplace such a shell.", "Only the nearest neighbours are listed, so longer bonds may be left out.", "In our tests on nine oxides of Zn, Cd or main-group metals, DD-RSH-CAM's gap was always wider than the measured one, by 0.7 eV on average. So this gap may be too wide, and levels may lie nearer one edge or both than is given.", "The remaining notes are on the crystal's structure and ground state.", "The gap in r²SCAN+rVV10 is typically 20 to 30% too narrow, by our tests."], "caution": "Some of these results are doubtful; see the notes after them.", "values": {"host_band_gap_eV": 5.86, "stable_charges": null, "transition_levels": [{"charges": "+1/-1", "above_valence_band_eV": null, "below_conduction_band_eV": null}]}, "structure": {"cell": {"a": 8.577, "b": 7.371, "c": 4.768}, "sites": [["Te", "4b", 0.2062, 0.1709, 0], ["Se", "2a", 0, 0.4595, 0.4315], ["O", "2a", 0, 0.103, 0.1293], ["O", "2a", 0, 0.3027, 0.6792], ["O", "2a", 0, 0.6649, 0.5561], ["O", "4b", 0.1588, 0.431, 0.2363], ["O", "4b", 0.2147, 0.9165, 0.8469]], "relaxed_in": "r²SCAN+rVV10", "starting_structure": "a calculated one from the Open Quantum Materials Database"}, "ground_state": {"method": "r²SCAN+rVV10", "program": "our DFT code", "energy_above_hull_meV_per_atom": 37, "magnetic_order": "none"}, "notes_on_the_results": {"notes": ["As the Fermi level rises through the gap, the defect's charge seems to go from +1 to −1. (+1/−1) isn't settled: at a charge of 0, the search for a trapped hole found only one that has at most a quarter of its orbital on any one atom, and whose depth this method can't give. Such a carrier can still be a small polaron that one atom shares with its neighbours. By r²SCAN or r²SCAN+rVV10, with the self-interaction taken out, most that we examined had over two thirds of their orbital on seven atoms. Whatever that state's energy, the charges +1 and −1 cross 2.75 eV above the valence-band top and 3.12 eV below the conduction-band bottom, so the acceptor level is at least that deep. The charge of +1 may not be stable at all, since the state at a charge of 0 may lie lower.", "Counting from the valence-band top, the study from r²SCAN+rVV10's energies, in HSE06's gap of 4.5 eV, has (+1/−1) unsettled at 1.64 eV.", "At a charge of +1, it has 5 O at 1.84 to 2.12 Å, where Te had 4 O at 1.90 to 2.26 Å, and one O atom has moved 0.9 Å towards the defect's site. At a charge of −1, it has 5 O at 1.78 to 2.18 Å, where Te had 4 O at 1.90 to 2.26 Å, and one O atom has moved 1.4 Å towards the defect's site.", "At a charge of −1, DD-RSH-CAM leaves a force of 3.2 eV/Å, net of any in the perfect cell, on an atom, so that state might gain up to some tenths of an eV by relaxing."]}, "run_times": {"this_property": ["Our DFT code, r²SCAN DFPT permittivity and Born charges with their ground state (20 atoms, 45 k-points, further k-points of its own for the field's response): 19 s on 16 vCPUs (AMD EPYC).", "Our DFT code, RPA@r²SCAN dielectric matrix at one q-point with its ground state (20 atoms, 2 k-points, 1,257 empty bands, 150 eV screening cutoff): 36 s on 16 vCPUs (AMD EPYC).", "Our DFT code, DD-RSH-CAM single point (20 atoms, 24 k-points): 78 s on 16 vCPUs (AMD EPYC).", "Our DFT code, DD-RSH-CAM's screened stand-in single point with band energies (20 atoms, 24 k-points, bands at 4 k-points): 1.9 min on 16 vCPUs (AMD EPYC).", "Our DFT code, r²SCAN single point, 2 runs (20 atoms): 11 s (45 k-points) and 34 s (144 k-points) on 4 vCPUs (Intel Xeon).", "Our DFT code, r²SCAN single point with band energies, 2 runs (20 atoms, 45 k-points): 14 s (bands at 47 k-points) and 17 s (bands at 64 k-points) on 16 vCPUs (AMD EPYC).", "Our DFT code, r²SCAN single point with band energies, 2 runs (20 atoms): 16 s (72 k-points, bands at 4 k-points) and 23 s (45 k-points, bands at 10 k-points) on 4 vCPUs (AMD EPYC).", "Our DFT code, HSE06 single point with band energies (20 atoms, 24 k-points, bands at 4 k-points): 1.8 min on 16 vCPUs (AMD EPYC).", "Our DFT code, r²SCAN DFPT Γ-point phonons, permittivity and Born charges with their ground state (20 atoms, 45 k-points, further k-points of its own for the field's response): 56 s on 16 vCPUs (AMD EPYC).", "pydefect, finite-size charge corrections, 19 runs: 2 to 3 s each on 4 vCPUs (AMD EPYC), summing to 43 s.", "Its runs, timed or not, include those on the perfect crystal, and the semilocal search for the defect's structures."]}}